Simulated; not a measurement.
{"material": "amorphous Ta₉₅Ba₅ oxide", "family": "optical oxide films and glasses", "design": {"base": "Ta", "second": "Ba", "second_percent": 5, "third": null, "third_percent": 0, "fourth": null, "fourth_percent": 0}, "nominal_atomic_percent": {"Ba": 1.46, "O": 70.8, "Ta": 27.74}, "method": "The learned potential PET-MAD-S 1.6 cooled 6 melts of about 101 atoms (starting temperature 4300 to 4400 K) at 95 to 98 K/ps, with its pressure corrected to DFT's, to 45% of their starting temperature, and then to 300 K in a few ps. r²SCAN+rVV10 then relaxed each glass's atoms and volume at 0 K. Springs kept the hot anions from pairing. So fast a quench leaves more disorder than a real glass has, and the composition may really crystallise or unmix. VASP then calculated the cells in r²SCAN+rVV10 at one k-point, without spin. A cell counts as relaxed if no force is over 0.15 eV/Å. A learned potential proposes how the ions follow a strain or a field, and directions in which it slides are pinned. That can leave one cell's modulus a fifth too high. The moduli are Voigt's averages, an upper bound. Neighbours are counted within 1.32 times the cation's usual distance to its three nearest anions, and their means are over the cations. The mean bond length averages each kind of bond's median. The formation energy is from the elements' crystals and molecules, whose runs had their own cutoff and k-meshes, with no correction. The electrons' responses are plain r²SCAN's. The spectrum is of independent electrons on a finer mesh, with the empty bands raised by HSE06's shift. Tauc's line is fitted where α is 30,000 to 200,000 per cm, and no gap is given where it ends well below the cells' lowest transitions. The index is at 633 nm, from ε∞ in a finite field, with that spectrum's dispersion.", "check_against_measurements": {"summary": "Against measurements on dense films and bulk glasses of oxides and oxynitrides, this method's mean error, and its root-mean-square error in a change, were: density 1% low and 5% (45 cases); Young's modulus 18% low and 21% (29 cases); index 1% high and 3% (34 cases); dielectric constant κ 3% low and 37% (76 cases); Tauc gap 13% low and 23% (31 cases, and 1 with no value). Over amorphous materials of all sorts, they were 1% high and 2% for 50 bond lengths, and 1% high and 13% for 53 coordination numbers. No formation energy or thermal conductivity was compared.", "properties": {"density": {"bar": "met", "least_change_taken_as_resolved": "12%"}, "Young's modulus": {"bar": "missed, with an error in a change of 21% (23% among films), against a bar of 11% and 64% for predicting no change", "least_change_taken_as_resolved": "26%"}, "refractive index": {"bar": "missed, with an error in a change of 4.1% among films, against a bar of 3.5% and 19% for predicting no change", "least_change_taken_as_resolved": "7%"}, "dielectric constant κ": {"bar": "missed, with an error in a change of 37% (45% among films), against a bar of 15% and 90% for predicting no change", "least_change_taken_as_resolved": "57%"}, "Tauc gap": {"bar": "missed, with an error in a change of 23%, against a bar of 9% and 39% for predicting no change", "least_change_taken_as_resolved": "26%"}, "mean bond length": {"bar": "missed, with an error in a change of 2.7% among films, against a bar of 2% and 22% for predicting no change", "least_change_taken_as_resolved": "4%"}, "mean coordination number": {"bar": "missed, with an error in a change of 13% (15% among films), against a bar of 10% and 69% for predicting no change", "least_change_taken_as_resolved": "17%"}}}, "density_g_per_cm3": {"mean": 7.405, "standard_error": 0.109, "cells": 6}, "youngs_modulus_gpa": {"mean": 87.575, "standard_error": 6.777, "cells": 6}, "refractive_index": {"mean": 2.079, "standard_error": 0.021, "cells": 4}, "static_dielectric_constant": {"mean": 18.946, "standard_error": 1.163, "cells": 4}, "tauc_gap_ev": {"mean": 4.593, "standard_error": 0.044, "cells": 4}, "mean_coordination": {"mean": 5.859, "standard_error": 0.068, "cells": 6}, "mean_bond_length_angstrom": {"mean": 2.03, "standard_error": 0.005, "cells": 6}, "formation_energy_ev_per_atom": {"mean": -3.049, "standard_error": 0.007, "cells": 6}, "reuss_lower_bound_on_youngs_modulus_gpa": 73.624, "neighbours": {"Ba": {"O": {"number": 9.111, "median_distance_angstrom": 2.853}}, "O": {"Ba": {"number": 0.191, "median_distance_angstrom": 2.853}, "Ta": {"number": 2.226, "median_distance_angstrom": 1.959}}, "Ta": {"O": {"number": 5.685, "median_distance_angstrom": 1.959}}}, "spectrum": {"note": "Near and below the gap it includes the defect states that so fast a quench leaves.", "photon_energy_ev": [3.6, 4.1, 4.6, 5.1, 5.6, 6.1, 6.6, 7.1, 7.6], "epsilon_2": [0.0, 0.0, 0.05, 0.652, 2.474, 4.524, 5.451, 5.392, 4.962]}, "notes_on_the_results": {"remarks": ["HSE06's highest filled and lowest empty levels at Γ, which may be a defect's, lie 4.50, 4.63, 4.47, 4.70 eV apart in the cells. It puts the six levels on each side of the gap 1.05 eV further apart, on average, than r²SCAN does.", "Tauc's line is fitted to the cells' mean r²SCAN spectrum of independent electrons, raised by that much, where α is 30,000 to 200,000 cm⁻¹. α first reaches 10,000 cm⁻¹ at 4.75 eV and 100,000 cm⁻¹ at 5.25 eV.", "The cells' own indices are 2.137, 2.067, 2.072, 2.038, and those cells' mean density is 7.365 g/cm³."]}, "run_times": ["melt and quench on the learned potential PET-MAD-S 1.6 (with VASP's single points, to correct its pressure), 6 runs (100 to 102 atoms): 6,883 to 10,489 s each on 4 vCPUs (AMD EPYC).", "r²SCAN+rVV10 relaxation in VASP, 6 runs (100 to 102 atoms): 596 to 3,387 s each on 16 vCPUs (AMD EPYC, Intel Xeon).", "r²SCAN response to a field in VASP, 4 runs (100 to 102 atoms): 1,841 to 3,462 s each on 16 vCPUs (AMD EPYC, Intel Xeon).", "r²SCAN response to a field in VASP (again, by damped steps, as the Born charges had missed their sum rule), 2 runs (100 atoms): 2,105 to 2,565 s each on 16 vCPUs (Intel Xeon).", "r²SCAN+rVV10 force constants in VASP, 4 runs (100 to 102 atoms): 542 to 910 s each on 16 vCPUs (AMD EPYC, Intel Xeon).", "r²SCAN+rVV10 elastic constants in VASP, 6 runs (100 to 102 atoms): 1,040 to 1,909 s each on 16 vCPUs (AMD EPYC, Intel Xeon).", "HSE06 levels in VASP, 4 runs (100 to 102 atoms): 257 to 467 s each on 16 vCPUs (AMD EPYC, Intel Xeon).", "r²SCAN optical spectrum in VASP, 4 runs (100 to 102 atoms): 579 to 1,346 s each on 16 vCPUs (AMD EPYC, Intel Xeon)."]}